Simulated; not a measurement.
{"series": "On bare anatase TiO₂(101), one Ti atom takes one acac after another", "what_changes": "their number", "about": "These values are gathered from the members' own records, and the series may have further members that aren't given here. A pair of members is compared in the methods that have both. The methods disagree on it if two put it in opposite orders, each by more than any stated margin, and it's otherwise too close to tell if one is within that margin. Signs are counted likewise. A percentage is null where the mean size is within the margin. Agreement between methods doesn't show that they're right.", "quantities": [{"quantity": "the energy to take up the last ligand from its acid, in eV", "methods_and_checks": ["A model of a step in thermal atomic layer etching. Materials and reagents are varied systematically, so this pair needn't be a known or workable etch. Each value is the energy of its equation's right side less the left, so a large positive one is a very unfavourable step. What isn't in square brackets is a gas. Each gas is the one written molecule, though some would condense or form dimers, as those of Al and Ga do strongly. Plane-wave PAW DFT, with no zero-point terms. Learned potentials proposed the structures, r²SCAN+rVV10 converged them, and any other method is a single point on those. RPBE has no dispersion term, so can put a state that dispersion binds, as it does a large adsorbed molecule, far too high. This sort missed our check against whether acetylacetone etches oxide powders continuously, a little or not at all, which tests only an order. Over 9 cases, the energy of an atom's whole removal from one flat face in r²SCAN+rVV10 put 7 of 20 like pairs (35%) in the measured order, where the mark was 75% and chance gives 50%. So these energies alone don't tell which oxides an acid etches. No other acid was tested. Split afterwards, 4 of 6 pairs of one valence were right, but only 3 of the other 14. The likely reason is that these energies lack the entropy of the gas that is used up, and so favour a metal that takes more ligands. With two or more ligands on the atom, one search alone can miss a far lower form. "], "members": [{"member": "1", "note": "[surface] + Hacac → [Ti with 1 acac, 1 H]. acac is acetylacetonate.", "r²SCAN+rVV10": -1.53, "HSE06-D3(BJ)": -1.49, "rev-vdW-DF2": -1.19, "RPBE": -0.05, "ωB97M-V": -1.55}, {"member": "2", "note": "[Ti with 1 acac, 1 H] + Hacac → [Ti with 2 acac, 2 H]. With 2 acac, 1 of the surface's own O has changed site. That state's energy includes this, on which the methods can differ much. acac is acetylacetonate.", "r²SCAN+rVV10": -1.36, "HSE06-D3(BJ)": -1.35, "rev-vdW-DF2": -1.05, "ωB97M-V": -1.4}, {"member": "3", "note": "[Ti with 2 acac, 2 H] + Hacac → [Ti with 3 acac, 3 H]. With 2 acac, 1 of the surface's own O has changed site. That state's energy includes this, on which the methods can differ much. With 3 acac, 1 proton lies under the surface, and no way there was calculated. So that state's energy isn't that of binding on top. With 3 acac, the Ti atom has moved 3.2 Å from its site, and is already partly removed. acac is acetylacetonate. By a learned potential, the surface with 3 acac on its Ti atom and 3 H on its O atoms is metastable by about 0.5 eV. Its own record lists a doubt.", "r²SCAN+rVV10": -0.38, "HSE06-D3(BJ)": -0.27, "rev-vdW-DF2": -0.42, "ωB97M-V": -0.44}, {"member": "4", "note": "[Ti with 3 acac, 3 H] + Hacac → [Ti with 4 acac, 4 H]. With 3 acac, 1 proton lies under the surface, and no way there was calculated. So that state's energy isn't that of binding on top. With 3 acac, the Ti atom has moved 3.2 Å from its site, and is already partly removed. With 4 acac, the Ti atom has moved 3.2 Å from its site, and is already partly removed. acac is acetylacetonate. By a learned potential, the surface with 3 acac on its Ti atom and 3 H on its O atoms is metastable by about 0.5 eV. Its own record lists a doubt.", "r²SCAN+rVV10": -0.95, "HSE06-D3(BJ)": -0.84, "rev-vdW-DF2": -0.56, "RPBE": 1.34, "ωB97M-V": -1.02}]}]}